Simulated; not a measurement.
{"material": "Al0.67Sc0.33N with B on 8.33% of the cation sites, as a (0001) film at -2% biaxial strain", "series": ["Wurtzites with 4 B on cation sites, in a cell of 48 formula units, as a film at -2% strain: the host changes", "Al0.67Sc0.33N with 4 B on cation sites, in a cell of 48 formula units, as a film: the strain changes", "Al0.67Sc0.33N with 4 X on cation sites, in a cell of 48 formula units, as a film at -2% strain: the element X changes", "Al0.67Sc0.33N with n B on cation sites, in a cell of 48 formula units, as a film at -2% strain: the number n changes"], "method": "Plane-wave PAW DFT in our DFT code, with static nuclei, in a neutral periodic cell of 48 formula units, Al28Sc16B4N48. Structures were searched with the learned potential PET-MAD, which also proposed the steps, and relaxed on r²SCAN+rVV10's forces at the k-point (¼, ¼, ¼). Values in r²SCAN, PBEsol and LDA are each relaxed again in that functional, on its own lattice, and HSE06's are single points on the r²SCAN+rVV10 structures. Energies, gaps and charges are taken on four k-points that include Γ, after a search for lower electronic states, which also tries spin in the main method, and in the others if the gap is narrow. A gap is between the last filled and the first empty level there, a defect's included. The smooth cutoff is centred at 570 eV, or 510 eV in HSE06. The film is a bulk cell with no surfaces, whose plane is held at this strain from the same composition's stress-free wurtzite phase (positive is tensile). Its height is free. The cations are in one fixed quasi-random arrangement. Coordinations are Hoppe's effective ones, with their weighted bond lengths. The dopants' and vacancies' sites aren't searched again in the reversed state, so it can differ in energy. Uniform reversal is a climbing elastic band on which the columns of atoms along c are held in step. The atoms are otherwise free. A barrier is its top over the starting state. That top wasn't tested for a second unstable direction, so a lower way may lie beside it. The polarisation is half the charge that a reversal moves along c, by Berry phases. Those phases, and the images' and the reversed state's energies, are at (¼, ¼, ¼). The steepest slope is the field along c at which the band's own path would run downhill throughout. Nothing is relaxed in a field, so it only estimates the intrinsic coercive field. Real films switch by nuclei and moving walls, at lower fields. The free path holds no atoms, and its barrier depends on the cell's size. It was searched with PET-MAD, on which its way between the saddles rests. The other methods have only the saddle that is highest in the main one.", "known_errors": ["The checks against measurements give mean differences, for r²SCAN+rVV10 unless another method is named. Our marks were set beforehand. A value's is in brackets, and changes between compositions or stresses have to be within 50% of their size, with 80% going the right way.", "The polarisation, against the remanent one of AlScN, AlBN, AlYN, AlGdN, GaScN and ZnMgO films: 7% off on 15 values (mark 10%); the changes are 37% off; 6 of 6 go the right way. This met our marks.", "The steepest slope of a uniform reversal's energy against its polarisation, in stress-free cells, against alloy films' coercive fields: 4.0 times as large on 9 values (mark 50%). This missed our marks. In clamped AlScN it's 6 times. Films switch by nuclei and moving walls.", "That slope's relative changes, against those of coercive fields: the changes are 39% off; 12 of 14 go the right way. This met our marks.", "Barriers have no measured values. Other dopants weren't checked, nor the effects of vacancies.", "VASP's r²SCAN+rVV10 differs by 1% on 6 barriers (of 228 meV per formula unit on average).", "In undoped crystals, on 24 barriers (of 409 meV per formula unit on average), the differences from the RPA are 3% for r²SCAN+rVV10, 4% for r²SCAN, 8% for PBEsol, 4% for LDA and 2% for HSE06.", "The free path is searched twice, the second time harder, and the lower sound one is kept. ", "Our DFT code warns that the Berry phases' mesh is coarse, but 2×2×4 k-points changed 7 polarisations by 0.2% at most.", "Another quasi-random arrangement of the dopants changed 12 uniform barriers by 4% on average, and 19 meV per formula unit at most."], "starting_state": {"r²SCAN+rVV10": {"a_A": 3.18, "c_A": 5.04, "c_over_a": 1.585, "mean_u": 0.3935, "least_and_most_buckling_of_a_column_A": [-0.12, 0.85], "volume_per_cation_site_A3": 22.07, "by_element": {"Al": {"coordination": 4.0, "bond_A": 1.887, "bader_charge_e": 2.5}, "Sc": {"coordination": 4.0, "bond_A": 2.07, "bader_charge_e": 1.88}, "B": {"coordination": 2.9, "bond_A": 1.501, "bader_charge_e": 2.25}, "N": {"coordination": 3.1, "bond_A": 1.829, "bader_charge_e": -2.27}}, "mean_stress_in_the_plane_GPa": -6.3}, "gap_eV": {"r²SCAN+rVV10": 2.94, "HSE06": 3.81}}, "uniform_reversal": {"by the layered hexagonal structure": {"motion": "Each buckled layer flattens, and buckles the other way.", "barrier_meV_per_formula_unit": {"r²SCAN+rVV10": 297.0, "r²SCAN": 306.7, "PBEsol": 252.6, "LDA": 247.4, "HSE06": 297.7}, "polarisation_uC_per_cm2": {"r²SCAN+rVV10": 111.8, "r²SCAN": 112.3, "PBEsol": 110.1, "LDA": 110.8}, "steepest_slope_as_a_field_there_and_back_MV_per_cm": {"r²SCAN+rVV10": [25.9, 42.5], "PBEsol": [22.9, 38.6], "LDA": [23.4, 38.8]}, "reversed_state's_energy_meV_per_formula_unit": {"r²SCAN+rVV10": 16.9, "r²SCAN": 16.0, "PBEsol": 14.2, "LDA": 14.8}, "no_field": "In r²SCAN the band takes another way, or is too irregular for one.", "r²SCAN+rVV10": {"anions'_mean_travel_against_the_cations_A": 1.038, "effective_charge_of_an_anion_over_that_travel_e": -2.97, "images": {"charge_switched_uC_per_cm2": [0.0, 2.4, 9.5, 23.1, 46.5, 79.0, 119.7, 157.9, 190.1, 209.7, 218.0, 221.2, 223.5], "energy_meV_per_formula_unit": [0.0, 6.3, 25.9, 72.7, 153.1, 247.9, 296.6, 254.0, 163.1, 90.7, 55.4, 25.3, 16.9], "largest_force_left_eV_per_A": 0.07}}, "top": {"r²SCAN+rVV10": {"a_A": 3.18, "c_A": 4.624, "c_over_a": 1.454, "mean_u": 0.5031, "least_and_most_buckling_of_a_column_A": [-0.44, 0.4], "volume_per_cation_site_A3": 20.25, "by_element": {"Al": {"coordination": 3.4, "bond_A": 1.83, "bader_charge_e": 2.51}, "Sc": {"coordination": 4.1, "bond_A": 2.04, "bader_charge_e": 1.85}, "B": {"coordination": 3.0, "bond_A": 1.508, "bader_charge_e": 2.23}, "N": {"coordination": 3.0, "bond_A": 1.804, "bader_charge_e": -2.27}}, "mean_stress_in_the_plane_GPa": -27.0}, "gap_eV": {"r²SCAN+rVV10": 1.88, "HSE06": 2.65}}}}, "lowest_free_path_found": {"search": "PET-MAD relaxed 10 paths, towards 1 reversed state. The one that was kept, by its r²SCAN+rVV10 top, began as the route by the layered hexagonal structure, taken by single columns. It has 16 high summits in PET-MAD, of which r²SCAN+rVV10 refined 2.", "barrier_meV_per_formula_unit": {"r²SCAN+rVV10": 49.9, "r²SCAN": 47.7, "PBEsol": 45.3, "LDA": 46.6, "HSE06": 46.5}, "PET-MAD": {"deepest_well_on_the_way_under_both_polar_states_meV_per_formula_unit": 11}, "r²SCAN+rVV10": {"barrier_eV_per_cell": 2.4, "barrier_over_the_lowest_uniform_one": 0.17, "columns_at_the_top": {"under a fifth of the way": 3, "on their way": 1, "over four fifths of the way": 20}}, "top": {"r²SCAN+rVV10": {"a_A": 3.18, "c_A": 5.098, "c_over_a": 1.603, "mean_u": 0.5686, "least_and_most_buckling_of_a_column_A": [-0.79, 0.55], "volume_per_cation_site_A3": 22.33, "by_element": {"Al": {"coordination": 3.9, "bond_A": 1.885, "bader_charge_e": 2.5}, "Sc": {"coordination": 4.0, "bond_A": 2.067, "bader_charge_e": 1.88}, "B": {"coordination": 3.0, "bond_A": 1.501, "bader_charge_e": 2.26}, "N": {"coordination": 3.1, "bond_A": 1.832, "bader_charge_e": -2.27}}, "mean_stress_in_the_plane_GPa": -5.8}, "gap_eV": {"r²SCAN+rVV10": 2.99, "HSE06": 3.81}}}, "changes": {"from": "Al0.67Sc0.33N with B on 8.33% of the cation sites, as a (0001) film at 0% biaxial strain", "the barrier to uniform reversal by the layered hexagonal structure, in meV per formula unit": {"r²SCAN+rVV10": 93.9, "r²SCAN": 93.5, "PBEsol": 90.1, "LDA": 91.2, "HSE06": 93.3, "methods_agree_on_the_sign": "yes"}, "the barrier on the lowest free path found, in meV per formula unit": {"r²SCAN+rVV10": -2.3, "r²SCAN": -2.1, "PBEsol": -3.8, "LDA": -4.2, "HSE06": -1.9, "methods_agree_on_the_sign": "too close to tell"}, "the polarisation that reverses by the layered hexagonal structure, in μC/cm²": {"r²SCAN+rVV10": 13.7, "r²SCAN": 13.2, "PBEsol": 14.6, "LDA": 15.4, "methods_agree_on_the_sign": "yes"}}, "r²SCAN+rVV10_structure_at_the_top_by_the_layered_hexagonal_structure": {"cell_A": [[9.541, 0.0, 0.0], [0.0, 11.017, 0.0], [0.0, 0.0, 9.249]], "fractional_positions": {"Al": "0.0027 0.0198 0.9622; 0.1636 0.2524 0.0025; 0.9946 0.1659 0.2302; 0.9931 0.0142 0.4814; 0.1620 0.2473 0.4474; 0.9885 0.1954 0.7107; 0.1624 0.9301 0.2235; 0.0047 0.5055 0.4872; 0.9962 0.6674 0.7156; 0.1646 0.9346 0.7229; 0.3369 0.1654 0.2196; 0.5132 0.4064 0.2324; 0.5126 0.2460 0.4761; 0.3359 0.4916 0.9699; 0.4978 0.7237 0.9524; 0.5061 0.9139 0.2246; 0.5007 0.7424 0.4928; 0.5112 0.9067 0.7228; 0.8268 0.2528 0.0009; 0.6708 0.1560 0.2194; 0.6780 0.9962 0.4789; 0.8288 0.2601 0.4442; 0.6780 0.1643 0.7282; 0.8473 0.9114 0.2210; 0.6963 0.4946 0.4820; 0.8252 0.7541 0.4783; 0.6768 0.6571 0.7124; 0.8470 0.9182 0.7227", "Sc": "0.1634 0.4277 0.2283; 0.0125 0.4582 0.8869; 0.1385 0.7508 0.9796; 0.1521 0.7658 0.4762; 0.3453 0.9947 0.9672; 0.5077 0.2560 0.9760; 0.3484 0.0060 0.4804; 0.3164 0.1882 0.7287; 0.5183 0.4206 0.7186; 0.3162 0.6674 0.2228; 0.3482 0.4889 0.4707; 0.3064 0.6538 0.7225; 0.6810 0.9847 0.9694; 0.8583 0.4395 0.1963; 0.8327 0.7289 0.9659; 0.6646 0.6660 0.2316", "B": "0.1682 0.4163 0.6592; 0.9985 0.6859 0.2641; 0.7802 0.3977 0.7760; 0.6547 0.4985 0.0029", "N": "0.9967 0.0074 0.2275; 0.1651 0.2359 0.2325; 0.9903 0.1773 0.4745; 0.1615 0.4085 0.4735; 0.0002 0.0257 0.7252; 0.1385 0.2920 0.7249; 0.9955 0.1846 0.9748; 0.1781 0.4126 0.0082; 0.0210 0.5568 0.2334; 0.1300 0.7657 0.2335; 0.9812 0.6686 0.4751; 0.1593 0.9449 0.4762; 0.0564 0.5123 0.6818; 0.1456 0.7732 0.7209; 0.9946 0.6341 0.9182; 0.1587 0.9322 0.9799; 0.3425 0.9999 0.2279; 0.5057 0.2418 0.2256; 0.3359 0.1879 0.4815; 0.5368 0.4068 0.4807; 0.3432 0.9972 0.7268; 0.5153 0.2432 0.7339; 0.3229 0.1744 0.9743; 0.5171 0.4370 0.9768; 0.3557 0.4906 0.2421; 0.4899 0.7564 0.2320; 0.3308 0.6703 0.4829; 0.5233 0.9047 0.4945; 0.3166 0.4641 0.7105; 0.5056 0.7326 0.7232; 0.3243 0.6561 0.9717; 0.5117 0.8845 0.9625; 0.6755 0.9892 0.2279; 0.8317 0.2487 0.2175; 0.6751 0.1610 0.4710; 0.8537 0.4179 0.4485; 0.6781 0.9990 0.7281; 0.8217 0.2773 0.7330; 0.6781 0.1602 0.9855; 0.7915 0.4181 0.9617; 0.6681 0.4897 0.2159; 0.8572 0.7470 0.2337; 0.6663 0.6596 0.4768; 0.8423 0.9175 0.4840; 0.7186 0.4954 0.7036; 0.8277 0.7533 0.7191; 0.6546 0.6310 0.9766; 0.8658 0.9086 0.9693"}}, "run_times": ["one route's r²SCAN+rVV10 relaxations and elastic bands in our DFT code, with starts and steps from PET-MAD (96 atoms): 2,568 s on 8 vCPUs (Intel Xeon).", "a search for paths with PET-MAD, and its r²SCAN+rVV10 saddles in our DFT code, 2 runs (96 atoms): 4,676 to 9,100 s each on 8 vCPUs (Intel Xeon).", "r²SCAN+rVV10 single points in our DFT code, with a search for lower electronic states and Bader charges (96 atoms): 945 s on 8 vCPUs (Intel Xeon).", "the phases, bands and saddle relaxed again in r²SCAN, in our DFT code, with steps from PET-MAD (96 atoms): 613 s on 8 vCPUs (AMD EPYC).", "r²SCAN single points in our DFT code, with a search for lower electronic states (96 atoms): 183 s on 8 vCPUs (Intel Xeon).", "the phases, bands and saddle relaxed again in PBEsol, in our DFT code, with steps from PET-MAD (96 atoms): 949 s on 8 vCPUs (Intel Xeon).", "PBEsol single points in our DFT code, with a search for lower electronic states (96 atoms): 39 s on 8 vCPUs (AMD EPYC).", "the phases, bands and saddle relaxed again in LDA, in our DFT code, with steps from PET-MAD (96 atoms): 1,437 s on 8 vCPUs (Intel Xeon).", "LDA single points in our DFT code, with a search for lower electronic states (96 atoms): 44 s on 8 vCPUs (Intel Xeon).", "HSE06 single points in our DFT code, with a search for lower electronic states (96 atoms): 27 s on one H100.", "r²SCAN+rVV10 single points in our DFT code, with a search for lower electronic states and Berry phases (96 atoms): 1,728 s on 8 vCPUs (Intel Xeon).", "r²SCAN single points in our DFT code, with a search for lower electronic states and Berry phases (96 atoms): 397 s on 8 vCPUs (Intel Xeon).", "PBEsol single points in our DFT code, with a search for lower electronic states and Berry phases (96 atoms): 139 s on 8 vCPUs (Intel Xeon).", "LDA single points in our DFT code, with a search for lower electronic states and Berry phases (96 atoms): 143 s on 8 vCPUs (Intel Xeon)."]}